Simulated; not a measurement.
{"formula": "Dy4O4Se3", "space_group": "Amm2", "property": "refractive index and optical absorption", "method": {"name": "r²SCAN by independent particles, moved to HSE06's gap, without excitons, local fields, phonons or spin–orbit coupling", "program": "our DFT code", "known_error": "We have no test with 4f electrons held in the core, and in our tests on 54 other crystals with direct gaps over 1.2 eV, it missed the refractive index measured below the gap by 3% on average."}, "notes": ["Local fields, which are strong in a molecule or a molecular ion, would lower the index most along its bonds, and can halve the birefringence. The 4f electrons of Dy are held in the core, so every transition from or to them is missing, and the real crystal can absorb light below these onsets.", "The onsets share the error of HSE06's gap. In our tests on six semiconductors with 4f electrons in the core, HSE06's gap was narrower than the measured one, mostly an edge of absorption, by 0.35 eV on average and by up to 0.6.", "Coordinates of k are in the reciprocal axes of the conventional cell.", "The remaining notes are on the crystal's structure and ground state.", "Dy is calculated as trivalent, with its 4f electrons held in the core, so their moment and levels are left out. Its PAW file is pslibrary's, regenerated with an added f projector that was set by agreement with VASP.", "The gap in r²SCAN is typically 20 to 30% too narrow, by our tests."], "structure": {"cell": {"a": 8.277, "b": 3.834, "c": 12.394}, "sites": [["Dy", "2a", 0, 0, 0], ["Dy", "2b", 0.5, 0, 0.0161], ["Dy", "4c", 0.2376, 0, 0.6768], ["O", "2a", 0, 0, 0.5865], ["O", "2b", 0.5, 0, 0.6131], ["O", "4c", 0.2448, 0, 0.0822], ["Se", "2a", 0, 0, 0.3103], ["Se", "4c", 0.3516, 0, 0.3512]], "relaxed_in": "r²SCAN", "starting_structure": "a calculated one from the Alexandria database"}, "values": {"refractive_index_at_long_wavelengths": 2.72, "electronic_permittivity": 7.41, "refractive_index_at_589_nm": 3.44, "refractive_index_at_589_nm_by_polarisation": {"along a": 4.96, "along b": 2.41, "along c": 2.28}, "birefringence_at_long_wavelengths": 1.25, "birefringence_at_589_nm": 2.68, "abbe_number": null, "onset_of_direct_absorption_at_1_per_μm_eV": 2.3, "onset_above_band_gap_eV": 0.3, "onset_of_direct_absorption_at_10_per_μm_eV": 2.38, "direct_absorption_at_589_nm_per_μm": 0, "efficiency_of_an_ideal_solar_cell_0.5_μm_thick_by_direct_absorption_percent": 14.0}, "ground_state": {"method": "r²SCAN", "program": "our DFT code", "energy_above_hull_meV_per_atom": 1, "magnetic_order_without_4f_moments": "none"}, "notes_on_the_results": {"notes": ["Every transition is moved up by 0.48 eV, which makes the least direct gap 2.00 eV, as in HSE06. That is also its band gap.", "The transition across r²SCAN's least direct gap, at the zone-boundary point k = (0.5, 0, 0), is forbidden or nearly so: its Kane energy 2|p|²/m is under 0.01 eV. The first transition at that point whose mean Kane energy is 1 eV or more lies 0.31 eV higher.", "Some polarisation reaches 1 per μm at 2.29 eV, and at 3.70 eV all of them do, a spread of 1.41 eV. By axis, it is first reached at 2.29 eV along a, 3.41 eV along b and 3.70 eV along c.", "Up to 9 eV, the mean ε₂, smoothed by 0.1 eV, has peaks of 18 at 2.6 eV and 8.2 at 7.5 eV.", "The mean index rises by 1.3761 from 656 to 486 nm, for an Abbe number of 1.8, which doesn't count, since the crystal absorbs at or near those wavelengths.", "Sunlight (AM1.5G) offers 14.5 mA/cm² above the band gap of 2.00 eV, of which a film 500 nm thick on a mirror, with no reflection at its front, absorbs 9.0. With only the radiative loss of a perfect absorber with that gap, a film's efficiency would be 14.0%."]}, "run_times": {"this_property": ["Our DFT code, HSE06 single point with band energies (11 atoms, 48 k-points, bands at 4 k-points): 1.9 min on 16 vCPUs (Intel Xeon).", "Our DFT code, r²SCAN single point with independent-particle optics (11 atoms, 96 k-points, 118 bands, k·p interpolation between the k-points): 1.9 min on 4 vCPUs (Intel Xeon).", "Our DFT code, r²SCAN single point with independent-particle optics (11 atoms, 96 k-points, 1 k-point for the optics, 38 empty bands): 39 s on 4 vCPUs (Intel Xeon).", "Together these used 40 vCPU-minutes."]}}